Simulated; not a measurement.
{"formula": "Ba3EuRu2O9", "space_group": "P6_3/mmc", "property": "a calculation that gave no result", "of": {"calculation": "the vibrations' shifts with pressure"}, "method": {"name": "the vibrations' shifts with pressure, for the crystal as relaxed in r²SCAN", "program": "dft"}, "notes": ["The remaining notes are on the crystal's structure and ground state.", "r²SCAN puts Eu's filled 4f levels too high, which narrows the gap of a compound of divalent Eu or closes it, and its volume can be 5% too small. It also binds trivalent Eu too weakly, by about 0.6 eV for each Eu atom beyond its usual error, in our test against measurement.", "Without a U, r²SCAN can turn an insulating oxide or halide with moments into a metal.", "r²SCAN can give a metal moments that are too large, or that the real one lacks, and can choose the wrong order."], "caution": "The crystal's structure or ground state is in some doubt; see the notes after the results.", "structure": {"cell": {"a": 5.938, "c": 14.748}, "sites": [["Ba", "2b", 0, 0, 0.25], ["Ba", "4f", "1/3", "2/3", 0.1025], ["Eu", "2a", 0, 0, 0], ["Ru", "4f", "1/3", "2/3", 0.6619], ["O", "6h", 0.5125, 0.025, 0.25], ["O", "12k", 0.1774, 0.3548, 0.5918]], "relaxed_in": "r²SCAN", "starting_structure": "a calculated one from the Materials Project"}, "ground_state": {"method": "r²SCAN", "program": "dft", "energy_above_hull_meV_per_atom": 0, "magnetic_order": "ferrimagnetic", "kind_of_order_is_decided_in_this_method": false}, "notes_on_the_results": {"notes": ["The force constants of the relaxed, squeezed and stretched cells couldn't all be had. The electrons, or their response, did not reach self-consistency.", "The remaining notes are on the crystal's structure and ground state.", "Its Eu has a moment of about 6 μB, which marks it as trivalent, or nearly so. The real trivalent ion has no moment in its ground state, since its orbital moment, which is left out here, cancels its spin. r²SCAN also puts its one empty majority-spin 4f level at or just above the Fermi level, which closes any real gap or makes it far too narrow.", "The magnetic order is undecided, since the lowest states are too close to rank with confidence.", "The Ru ions lie on a symmetry axis and, by a rough count from the net moment, may have their d level partly filled, and no run started from a Jahn–Teller distortion that alternates from ion to ion. So r²SCAN could have missed a gap that needs such a distortion, or an order of the orbitals or charges.", "In its magnetic order, a distortion shifts atoms by up to 0.06 Å, which is averaged out in the structure that is given.", "The ground state leaves out spin–orbit coupling, which is strong on Ru, and can change or remove the moments, and with them the order and any gap."]}, "run_times": {"this_calculation": ["r²SCAN relaxation in a fixed cell, 5 runs (30 atoms, 243 k-points, spin-polarised): from 3.3 min (5 steps) to 9.8 min (7 steps) on 16 vCPUs, summing to 29 min.", "r²SCAN finite-difference Γ-point phonons with their ground state, with its SCF unconverged, 2 runs (30 atoms, 243 k-points, spin-polarised): 9.1 to 54 min each on 16 vCPUs (Intel Xeon).", "Together these used 24 vCPU-hours."]}}